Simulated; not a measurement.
{"formula": "CaCu2F8", "space_group": "I422", "property": "infrared spectrum", "method": {"name": "r²SCAN, from the harmonic vibrations at Γ and the Born charges", "program": "dft", "known_error": "In our tests of r²SCAN on 200 measured infrared and Raman lines of 41 crystals, half of the frequencies were within 1.6% and nine in ten within 7%, soft ones worst, but no intensity was compared with a measurement."}, "notes": ["By symmetry, the optical modes are 3A1 + 4B1 + 3B2, seen in Raman spectra alone; 4A2, seen in infrared spectra alone; and 8E, seen in both Raman and infrared spectra.", "Only a few kinds of bond are examined in naming a mode's motion, so it may also stretch others.", "The lines are at their harmonic, transverse frequencies. Stability away from Γ wasn't calculated. Intensities are areas, averaged over directions and for a mole of the formula as it's written. A relative one has the largest as 100, and is null where symmetry forbids the line. Brackets give the direction of the field that is absorbed. Only the main shares of the kinetic energy are given.", "The remaining notes are on the crystal's structure and ground state.", "In our tests on oxides and fluorides of Cu or Ag that is beyond divalent, the gap in r²SCAN was typically 45 to 65% narrower than HSE06's, which may itself be too wide."], "caution": "Some of these results are doubtful; see the notes after them.", "values": {"infrared_active_lines": 12, "strongest_line_cm-1": 660, "its_intensity_km_per_mol": 552, "total_intensity_km_per_mol": 2060, "highest_polar_longitudinal_frequency_cm-1": 709, "lines": [{"frequency_cm-1": 45, "symmetry": "B1", "relative_intensity": null, "raman_active": true, "kinetic_energy": "F 62%, Cu 38%", "motion": "shifts CuF₄ groups"}, {"frequency_cm-1": 49, "symmetry": "E (⊥ c)", "relative_intensity": 0, "raman_active": true, "kinetic_energy": "F 98%", "motion": "turns CuF₄ groups"}, {"frequency_cm-1": 131, "symmetry": "E (⊥ c)", "relative_intensity": 14, "raman_active": true, "kinetic_energy": "Cu 60%, F 38%", "motion": "shifts CuF₄ groups"}, {"frequency_cm-1": 160, "symmetry": "B1", "relative_intensity": null, "raman_active": true, "kinetic_energy": "F 93%", "motion": "turns CuF₄ groups"}, {"frequency_cm-1": 187, "symmetry": "E (⊥ c)", "relative_intensity": 2, "raman_active": true, "kinetic_energy": "F 92%", "motion": "turns CuF₄ groups"}, {"frequency_cm-1": 192, "symmetry": "A2 (∥ c)", "relative_intensity": 16, "raman_active": false, "kinetic_energy": "F 52%, Ca 46%"}, {"frequency_cm-1": 201, "symmetry": "B2", "relative_intensity": null, "raman_active": true, "kinetic_energy": "F 100%", "motion": "bends CuF₄ groups"}, {"frequency_cm-1": 210, "symmetry": "E (⊥ c)", "relative_intensity": 21, "raman_active": true, "kinetic_energy": "Ca 69%, Cu 21%"}, {"frequency_cm-1": 264, "symmetry": "A2 (∥ c)", "relative_intensity": 29, "raman_active": false, "kinetic_energy": "F 77%, Ca 21%"}, {"frequency_cm-1": 273, "symmetry": "A1", "relative_intensity": null, "raman_active": true, "kinetic_energy": "F 100%", "motion": "bends CuF₄ groups"}, {"frequency_cm-1": 278, "symmetry": "A2 (∥ c)", "relative_intensity": 17, "raman_active": false, "kinetic_energy": "F 65%, Ca 21%"}, {"frequency_cm-1": 298, "symmetry": "E (⊥ c)", "relative_intensity": 67, "raman_active": true, "kinetic_energy": "F 70%, Cu 22%", "motion": "bends CuF₄ groups"}, {"frequency_cm-1": 310, "symmetry": "A1", "relative_intensity": null, "raman_active": true, "kinetic_energy": "F 100%", "motion": "bends CuF₄ groups"}, {"frequency_cm-1": 311, "symmetry": "B2", "relative_intensity": null, "raman_active": true, "kinetic_energy": "F 100%", "motion": "bends CuF₄ groups"}, {"frequency_cm-1": 314, "symmetry": "B1", "relative_intensity": null, "raman_active": true, "kinetic_energy": "F 83%, Cu 17%", "motion": "bends CuF₄ groups"}, {"frequency_cm-1": 325, "symmetry": "E (⊥ c)", "relative_intensity": 19, "raman_active": true, "kinetic_energy": "F 83%", "motion": "bends CuF₄ groups"}, {"frequency_cm-1": 524, "symmetry": "E (⊥ c)", "relative_intensity": 6, "raman_active": true, "kinetic_energy": "F 100%", "motion": "stretches Cu–F antisymmetrically"}, {"frequency_cm-1": 580, "symmetry": "A1", "relative_intensity": null, "raman_active": true, "kinetic_energy": "F 100%", "motion": "stretches Cu–F symmetrically"}, {"frequency_cm-1": 585, "symmetry": "B2", "relative_intensity": null, "raman_active": true, "kinetic_energy": "F 100%", "motion": "stretches Cu–F symmetrically"}, {"frequency_cm-1": 653, "symmetry": "B1", "relative_intensity": null, "raman_active": true, "kinetic_energy": "F 62%, Cu 38%", "motion": "stretches Cu–F antisymmetrically"}, {"frequency_cm-1": 660, "symmetry": "E (⊥ c)", "relative_intensity": 100, "raman_active": true, "kinetic_energy": "F 60%, Cu 40%", "motion": "stretches Cu–F antisymmetrically"}, {"frequency_cm-1": 664, "symmetry": "A2 (∥ c)", "relative_intensity": 83, "raman_active": false, "kinetic_energy": "F 58%, Cu 42%", "motion": "stretches Cu–F antisymmetrically"}]}, "structure": {"cell": {"a": 5.328, "c": 10.213}, "sites": [["Ca", "2a", 0, 0, 0], ["Cu", "4d", 0, 0.5, 0.25], ["F", "16k", 0.1607, 0.327, 0.8698]], "relaxed_in": "r²SCAN", "starting_structure": "a calculated one from the Alexandria database"}, "ground_state": {"method": "r²SCAN", "program": "dft", "energy_above_hull_meV_per_atom": 75, "magnetic_order": "none"}, "notes_on_the_results": {"notes": ["The second strongest line, at 664 cm⁻¹, is 83% as strong as the strongest, so a small error could make them change places.", "The Born charges, as means over directions and each element's atoms, are 2.72 for Ca, 1.97 for Cu and −0.83 for F. A line's dipole needn't follow from the mean Born charges, since their principal values run from −1.51 to −0.39 for F.", "The stiffness against its softest strain is too small, or too uncertain, to tell whether the structure is mechanically stable.", "The remaining notes are on the crystal's structure and ground state.", "The crystal's relaxation began in space group I222 with 11 atoms in the primitive cell, and ended within 0.03 Å of the higher symmetry of space group I422."]}, "run_times": {"this_property": ["r²SCAN DFPT Γ-point phonons, permittivity and Born charges with their ground state (11 atoms, 5×5×5 k-mesh, further k-points of its own for the field's response): 28 s on 16 vCPUs (AMD EPYC)."]}}